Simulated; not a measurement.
{"formula": "CoAl2O4", "space_group": "Fd-3m", "property": "surface energy and band edges", "of": {"face": "(1 0 0)", "termination": "half a plane of Co, with 2 O at 0.89 Å beneath it as cut"}, "method": {"name": "r²SCAN+U (U = 2.3 eV on Co) on a slab", "program": "dft", "known_error": "Magnets with a gap are untested, and on ten faces of other crystals ionisation energies were on average 0.8 eV too low in r²SCAN and 0.4 eV off in HSE06, and up to 1.7 and 1.1 too low. No slab in those tests had a U."}, "notes": ["The slab was started in the crystal's magnetic order, and no other was tried at the face.", "The band edges are the crystal's own, and leave out the face's states in the gap.", "The moments are sizes, for each element's outermost atoms, however deep those lie. Each is within a sphere whose radius is about 0.4 of its atom's shortest bond, so a change in that bond at the face changes the value by that alone.", "The cut leaves half of one plane on each side, and a face that ends in a whole plane can have very different values.", "The cut breaks 12.2 Al–O (1.92 Å) and 6.1 Co–O (1.96 Å) bonds per nm², for the two new faces together.", "The slab is bare and stoichiometric. A learned potential (PET-OMat) chose its cut and starting positions, from which r²SCAN+U relaxed it, with its middle held. A reconstruction may have been missed.", "The remaining notes are on the crystal's structure and ground state.", "In our tests on oxides, the gap in r²SCAN with a U missed measured ones by 0.5 eV on average, and was about as often too wide as too narrow.", "r²SCAN+U can choose the wrong magnetic order, or give one to a crystal that really has none."], "caution": "Some of these results are doubtful; see the notes after them.", "structure": {"origin_choice": 2, "cell": {"a": 8.107}, "sites": [["Co", "8a", 0.125, 0.125, 0.125], ["Al", "16d", 0.5, 0.5, 0.5], ["O", "32e", 0.2647, 0.2647, 0.2647]], "relaxed_in": "r²SCAN+U (U = 2.3 eV on Co)", "starting_structure": "a calculated one from the Materials Project", "slab": {"atoms": 140, "thickness_A": 20.3, "surface_cell": {"a": 8.11, "b": 8.11, "gamma": 90.0}}}, "values": {"surface_energy_J_per_m2": 1.68, "ionisation_energy_eV": 5.64, "electron_affinity_eV": 1.6, "gap_at_face_eV": 2.55, "empty_surface_states_below_conduction_bottom_eV": 1.49, "tensile_surface_stress_averaged_over_directions_N_per_m": 2.1, "outer_atoms_move_out_from_slab_middle_A": {"Co": -0.6}, "moment_within_spheres_of_topmost_atoms_μB": {"Co": 2.46}, "their_moment_within_spheres_in_the_crystal_μB": {"Co": 2.5}}, "ground_state": {"method": "r²SCAN+U", "program": "dft", "energy_above_hull_meV_per_atom": 0, "magnetic_order": "antiferromagnetic"}, "notes_on_the_results": {"notes": ["Relaxing moves Co atoms by up to 1.2 Å, so the values are of a face that has rearranged, and may no longer end as it was cut.", "A calculation of the band edges in HSE06 failed.", "In the slab's middle, the orbitals that have a U started from the crystal's own filling. Near its faces they went on from a thinner slab's, which had started from that too. The free atoms were slightly shaken. Some or all of the outer Co ions ended in another filling than the crystal's. The outer ions' other fillings weren't searched, and one may lie lower."]}, "run_times": {"this_property": ["The learned potential PET-OMat, first guess at the structure, which DFT may not use (14 atoms): 8 s on 4 vCPUs (Intel Xeon).", "The learned potential PET-OMat, screening and relaxations of candidate slabs, 5 runs: from 76 s (at most 96 atoms, 1 face) to 7.2 min (at most 200 atoms, 1 face) on 16 vCPUs, summing to 18 min.", "r²SCAN+U relaxation in a fixed cell, 8 runs (spin-polarised): from 18 s (14 atoms, 108 k-points, 5 steps) to 13 min (84 atoms, 6 k-points, cell with vacuum, 9 steps) on 16 vCPUs, summing to 25 min.", "r²SCAN+U single point, 6 runs (spin-polarised): from 20 s (14 atoms, 96 k-points) to 69 s (28 atoms, 72 k-points) on 4 vCPUs (AMD EPYC), summing to 3.5 min.", "r²SCAN+U single point, 17 runs (spin-polarised): from 32 s (84 atoms, 4 k-points, cell with vacuum) to 14 min (84 atoms, 70 k-points, cell with vacuum) on 16 vCPUs (AMD EPYC), summing to 63 min.", "r²SCAN+U single point, 2 runs (112 atoms, 60 k-points, spin-polarised, cell with vacuum): 14 to 16 min each on 32 vCPUs (AMD EPYC).", "r²SCAN+U single point with band energies, 2 runs (spin-polarised, cell with vacuum): 3.5 min (84 atoms, 12 k-points, bands at 29 k-points) and 8.3 min (140 atoms, 9 k-points, bands at 20 k-points) on 16 vCPUs (AMD EPYC).", "r²SCAN+U single point with band energies (14 atoms, 4×4×4 k-mesh, bands at 1 k-point, spin-polarised): 8 s on 4 vCPUs (AMD EPYC).", "HSE06 single point with band energies (14 atoms, 4×4×4 k-mesh, bands at 1 k-point, spin-polarised): 24 s on 16 vCPUs (AMD EPYC).", "HSE06 single point, unfinished (84 atoms, 4 k-points, spin-polarised, cell with vacuum): 13 h on 16 vCPUs (AMD EPYC).", "HSE06 single point (56 atoms, 6 k-points, spin-polarised, cell with vacuum): 3.0 h on 16 vCPUs (Intel Xeon).", "Together these used 295 vCPU-hours.", "These runs were for 7 cuts of its faces together."]}}